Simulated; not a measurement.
{"formula": "CuInO2", "space_group": "R-3m", "property": "the optical frequencies, with the atoms that move in each", "method": {"name": "lattice dynamics at Γ, starting from the crystal as relaxed in r²SCAN+D4", "program": "our DFT code", "run_in": "r²SCAN+D4", "as_run": ["Our DFT code calculated the vibrations at Γ from displacements in r²SCAN+D4, for the relaxed crystal."], "in_general": "The harmonic frequencies at the zone centre of the primitive cell are calculated in the ground state's own method and magnetic order, for a metal or an insulator. They leave out the longitudinal shift, anharmonicity and the rest of the zone, so they can't show that a crystal is stable. Against 15 or more crystals' measurements, r²SCAN's and HSE06's highest frequency was typically 2 or 3% off, more if soft. Our DFT code gives the force constants, or VASP the forces on displaced atoms, from which our own scripts take them. The scripts impose the crystal's symmetry and the acoustic sum rule, and find the modes."}, "notes": ["Our DFT code calculated the vibrations at Γ from displacements in r²SCAN+D4, for the relaxed crystal."], "values": {"lowest_optical_vibration_at_Γ_in_cm⁻¹": 128, "highest_vibration_at_Γ_without_the_longitudinal_shift_in_cm⁻¹": 678}, "structure": {"cell": {"a": 3.295, "c": 17.304}, "sites": [["Cu", "3a", 0, 0, 0], ["In", "3b", 0, 0, 0.5], ["O", "6c", 0, 0, 0.1055]], "relaxed_in": "r²SCAN+D4", "starting_structure": "a measured one from the Crystallography Open Database"}, "notes_on_the_results": {"notes": ["Optical vibrations at Γ in cm⁻¹, each with the element that has the largest share of its kinetic energy: 128 (×2, 68% Cu), 275 (48% Cu), 349 (×2, 100% O), 383 (×2, 83% O), 623 (77% O), 678 (100% O). In a polar crystal these are the transverse frequencies.", "Each element's frequency in cm⁻¹, if one of its atoms moved in every primitive cell, all in step, with the other atoms held, as a root mean square over sites and directions: Cu 222, In 176 and O 457. That leaves out the forces between an atom and its own copies, the nearest 3.3 Å away, so an atom that moved alone could be far faster. The root mean square of all the frequencies at Γ, with the three acoustic ones as zero, is 353 cm⁻¹."]}, "run_times": {"this_calculation": ["Our DFT code, r²SCAN+D4 finite-difference Γ-point phonons with their ground state (4 atoms, 500 k-points): 12 s on 16 vCPUs (AMD EPYC)."]}}